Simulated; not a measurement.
{"formula": "Sc5Ni2Te", "space_group": "I4/mcm", "property": "plasma frequency and Fermi velocity", "method": {"name": "r²SCAN", "program": "The DFT code and BoltzTraP2 26.3.1", "known_error": "In our tests on 28 metals, its plasma frequencies missed the measured ones by 13% in the median and were mostly too high, most of all in the magnets Fe and FeSn, at 1.7 and 2.6 times the measured."}, "notes": ["BoltzTraP2 interpolated the bands from 180 irreducible k-points. The sums over the Fermi surface are at 300 K, without spin–orbit coupling. The plasma frequency is Drude's, unscreened. All electrons are taken to have one mean free path λ, which isn't calculated. Correlations that make electrons heavier are left out."], "values": {"plasma_frequency_eV": 1.56, "rms_fermi_velocity_1e5_m_per_s": 1.92, "resistivity_times_mean_free_path_1e-16_ohm_m2": 41.0, "lowest_plasma_frequency_eV": 1.37, "highest_plasma_frequency_eV": 1.65, "resistivity_times_mean_free_path_along_best_axis_1e-16_ohm_m2": 37.6, "resistivity_times_mean_free_path_along_worst_axis_1e-16_ohm_m2": 50.2}, "structure": {"cell": {"a": 6.891, "c": 13.412}, "sites": [["Sc", "4c", 0, 0, 0], ["Sc", "16l", 0.1549, 0.6549, 0.1359], ["Ni", "8h", 0.3646, 0.8646, 0], ["Te", "4a", 0, 0, 0.25]], "relaxed_in": "r²SCAN", "starting_structure": "a calculated one from the Alexandria database"}, "ground_state": {"method": "r²SCAN", "program": "dft", "energy_above_hull_meV_per_atom": 11, "magnetic_order": "none"}, "notes_on_the_results": {"notes": ["The plasma frequency is 1.65 eV in the ab plane and 1.37 along c, with a root mean square of 1.56. On their own k-mesh, these sums have 0.50 states per eV and atom at the Fermi level.", "The resistivity times λ is 37.6 × 10⁻¹⁶ Ω m² in the ab plane and 50.2 along c, with a harmonic mean of 41.0."]}, "run_times": {"this_property": ["r²SCAN single point with band energies, 5 runs (16 atoms, 147 k-points): from 11 s (bands at 30 k-points) to 50 s (bands at 320 k-points) on 16 vCPUs (AMD EPYC), summing to 2.4 min.", "BoltzTraP2, band interpolation and Boltzmann transport, 3 runs (16 atoms, 10 bands): from 3 s (30 irreducible k-points) to 4 s (180 irreducible k-points) on 4 vCPUs (AMD EPYC), summing to 10 s.", "Together these used 39 vCPU-minutes."]}}